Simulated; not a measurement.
{"formula": "Ba4P2O", "space_group": "I4mm", "property": "piezoelectric response", "method": {"name": "r²SCAN+rVV10, from the Berry phases and stresses of strained cells, the Born charges and the vibrations at Γ, at 0 K, with the response to a field in r²SCAN", "program": "dft", "known_error": "In our tests of r²SCAN on three crystals like wurtzite, d₃₃ was 2 to 20% from the measured one, and a soft crystal's coefficients, or those whose electrons' and atoms' parts largely cancel, can be much further off."}, "notes": ["The coefficients are the independent ones of one domain, in Voigt's notation, with x along a and y in the plane of a and b. e is for a held strain, and d for a free crystal. Both change sign in the inverted crystal."], "caution": "Some of these results are doubtful; see the notes after them.", "values": {"largest_longitudinal_e_C_per_m2": null, "largest_longitudinal_d_pC_per_N": null, "largest_shear_d_pC_per_N": null, "size_of_hydrostatic_d_pC_per_N": null, "largest_longitudinal_g_mV_m_per_N": null, "largest_thickness_coupling_k2_percent": null, "largest_shear_thickness_coupling_k2_percent": null, "largest_clamped_film_e31f_C_per_m2": null, "largest_harvesting_figure_GPa": null, "e_C_per_m2": null, "d_pC_per_N": null}, "structure": {"cell": {"a": 5.062, "c": 17.093}, "sites": [["Ba", "2a", 0, 0, 0], ["Ba", "2a", 0, 0, 0.3576], ["Ba", "4b", 0, 0.5, 0.1752], ["P", "2a", 0, 0, 0.539], ["P", "2a", 0, 0, 0.8088], ["O", "2a", 0, 0, 0.1551]], "relaxed_in": "r²SCAN+rVV10", "starting_structure": "a guess, made by putting other elements into another crystal's structure, and relaxing or resizing it with learned potentials"}, "ground_state": {"method": "r²SCAN+rVV10", "program": "dft", "energy_above_hull_meV_per_atom": 9, "magnetic_order": "none"}, "notes_on_the_results": {"notes": ["The numbers that follow are only as calculated, and are too unsure to count as results. A small error in the forces would change the coefficients e by more than a quarter, mostly through the vibration at 21 cm⁻¹. That vibration's kinetic energy is 88% Ba and 11% P.", "Piezoelectric stress coefficients, with x along a and y in the plane of a and b: e₁₅ = 1.93, e₃₁ = −0.36 and e₃₃ = 0.80 C/m². Strain coefficients, for a free crystal, as calculated but too unsure to count: d₁₅ = 162, d₃₁ = −8.7 and d₃₃ = 17.8 pC/N.", "Elastic constants, with the atoms free and no field: C₁₁ = 75.1, C₁₂ = 27.3, C₁₃ = 29.8, C₃₃ = 74.3, C₄₄ = 11.9 and C₆₆ = 22.6 GPa.", "The longitudinal e is largest in size along any direction 49° from c, at +1.53 C/m². Of that, +0.03 comes from the electrons with the atoms held, and +1.50 from the atoms' shifts, to which the vibration at 21 cm⁻¹ (88% Ba and 11% P, by kinetic energy) gives +1.29.", "The coupling k² of a plate's longitudinal thickness vibration is too unsure to count as a result, since a strain or a vibration is so soft that a small error in its stiffness would change it by more than a quarter. A shear thickness vibration's k² is too unsure to count as a result, since a small error in the forces would change it by more than a quarter.", "A clamped film's transverse coefficient e₃₁,f is too unsure to count as a result, since a small error in the forces would change it by more than a quarter.", "The strain coefficients d are too unsure to count one by one, since together they would change by more than a quarter with C₁₁, C₂₂, … C₆₆ each 1 GPa stiffer and the vibrations stiffer by their likely error. Most of that change comes from the vibrations, the lowest of which is at 21 cm⁻¹. So stiffened, the largest longitudinal d would be 36.5 pC/N and the largest shear coefficient would be 93.2 pC/N. A plate's largest voltage coefficient g is less sensitive, and is 98.2 mV m/N in size, with the field along any direction 24° from c. The hydrostatic coefficient, which is the polarisation that an equal pressure on all sides gives, is less sensitive, and is 0.3 pC/N in size. For a field along the polar axis, in whichever sense gives the larger result, the least of the three principal strain coefficients is −8.7 pC/N.", "Those oversensitive figures came out as follows: the longitudinal k² 6.5%, the shear k² 25.2%, e₃₁,f 2.42 C/m², e₃₁,f²/ε 7.8 GPa, the largest longitudinal d 62.8 pC/N and the largest shear coefficient 162.2 pC/N.", "The remaining notes are on the crystal's structure and ground state.", "The crystal lies 9 meV per atom above another structure of this formula, one from the Materials Project in space group Cmce.", "At its size, the gap in r²SCAN+rVV10 is typically 20 to 40% too narrow, by our tests, and can be under half the real one."]}, "run_times": {"this_property": ["r²SCAN+rVV10 finite-difference Γ-point phonons with their ground state, 2 runs (7 atoms): 51 s (100 k-points) and 2.2 min (392 k-points) on 16 vCPUs (Intel Xeon).", "r²SCAN DFPT permittivity and Born charges with their ground state (7 atoms, 100 k-points, 11×11×11 k-mesh for the density and further k-points of its own for the field's response): 83 s on 16 vCPUs (Intel Xeon).", "r²SCAN+rVV10 single point with Berry-phase polarisation (7 atoms, 9×9×9 k-mesh): 32 s on 4 vCPUs (Intel Xeon).", "r²SCAN+rVV10 single point with Berry-phase polarisation, 4 runs (7 atoms, 9×9×9 k-mesh): 5 to 29 s each on 16 vCPUs, summing to 62 s.", "Together these used 90 vCPU-minutes."]}}